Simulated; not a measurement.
{"formula": "CeNiSnH", "space_group": "Pnma", "property": "Mössbauer parameters", "of": {"nucleus": "119Sn"}, "method": {"name": "r²SCAN", "program": "dft", "known_error": "In our tests its isomer shifts missed 27 measured ones by 0.12 mm/s on average, and its splittings were typically a quarter off, and too large for tin(II)."}, "notes": ["The parameters are for atoms at rest. Velocities are for the γ ray of 23.87 keV. The splitting has the sign of eQVzz, for the excited level's tabulated quadrupole moment Q of −132 mb (Stone, IAEA, INDC(NDS)-0833, 2021).", "The hyperfine field rests on the calculated magnetic order, leaves out its orbital and dipolar parts, and isn't given as a value. At Sb in Pd₂MnSb it was 15% too large (Phys. Rev. C 13, OSTI 7362589).", "The isomer shift is against CaSnO₃ or SnO₂, from the density at the nucleus by a straight line that is fitted to the measured shifts of 27 sites. How well it ranks similar crystals hasn't been tested.", "Spin–orbit coupling is left out, which can move the gradients at and beside Ce and Sn. In our tests it moved some heavy elements' by next to nothing, and Bi's in Bi₂Se₃ by over half.", "The gradients are those of the magnetic state, whose order, uneven filling of the orbitals or slight distortion can give a site a gradient or an asymmetry that the structure's symmetry forbids.", "The remaining notes are on the crystal's structure and ground state.", "A measured crystal that otherwise matches it is reported with a distortion to a lower symmetry, which the calculated one lacks.", "r²SCAN leaves the 4f electron of trivalent Ce at the Fermi level, which can make an insulator a metal. A partly filled 4f shell has several states in r²SCAN, and a calculation can end in one that is up to 0.1 eV per atom above the lowest.", "r²SCAN can give a metal moments that are too large, or that the real one lacks, and can choose the wrong order."], "values": {"sites": {"Sn": {"isomer_shift_mm_per_s": 1.83, "quadrupole_splitting_mm_per_s": -1.11, "Vzz_1e21_V_per_m2": 13.1, "asymmetry": 0.41, "Vzz_axis": "at 85° to its shortest bond (to Ni)", "contact_hyperfine_field_T": null}}}, "structure": {"cell": {"a": 7.226, "b": 4.414, "c": 8.444}, "sites": [["Ce", "4c", 0.0111, 0.25, 0.192], ["Ni", "4c", 0.281, 0.25, 0.9013], ["Sn", "4c", 0.16, 0.25, 0.5687], ["H", "4c", 0.0639, 0.25, 0.9207]], "relaxed_in": "r²SCAN", "starting_structure": "a measured one, of the deuterated compound, from the Crystallography Open Database"}, "ground_state": {"method": "r²SCAN", "program": "dft", "energy_above_hull_meV_per_atom": 2, "magnetic_order": "antiferromagnetic"}, "notes_on_the_results": {"notes": ["At Sn the calculation gives a contact hyperfine field of size 4.2 T.", "By Löwdin's projections, Sn's valence shell holds 1.39 s and 2.97 p electrons, of which the p orbital along the axis of Vzz holds 0.90 electrons, and the two across it 1.04 each on average. These counts move charge from anions to cations, so they compare only between sites with like neighbours, and to about 0.03 electron. In our tests an imbalance of under 0.2 electron followed the gradient poorly. In a few test crystals an s electron was worth about +3.6 mm/s of shift, and a p electron −0.4.", "The remaining notes are on the crystal's structure and ground state.", "The crystal's relaxation began in space group Pna2_1 with 16 atoms in the primitive cell, and ended within 0.03 Å of the higher symmetry of space group Pnma."]}, "run_times": {"this_property": ["r²SCAN single point with electric field gradients, 2 runs (16 atoms, spin-polarised): 6.2 min (320 k-points) and 8.8 min (720 k-points) on 16 vCPUs (AMD EPYC).", "r²SCAN single point (16 atoms, 320 k-points, spin-polarised): 6.5 min on 16 vCPUs (AMD EPYC).", "Together these used 5.7 vCPU-hours."]}}